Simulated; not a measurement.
{"series": "decomposition of an adsorbed fragment, as the crystal changes (reaction: SiH₂Cl* → SiH₂* + Cl*; face: (001)-2×1; cover of the other sites: none; other atom's group: Cl; strain: that of growth on Si; at the two atoms of one dimer (Si–SiH₂Cl and Si–Cl))", "what_changes": "the crystal", "about": "These values are gathered from the members' own records, and the series may have further members that aren't given here. A pair of members is compared in the methods that have both. The methods disagree on it if two put it in opposite orders, each by more than any stated margin, and it's otherwise too close to tell if one is within that margin. Signs are counted likewise. A percentage is null where the mean size is within the margin. Agreement between methods doesn't show that they're right.", "quantities": [{"quantity": "the barrier from the lowest earlier minimum on the surface to the saddle, in eV", "methods_and_checks": ["Plane-wave PAW DFT on slabs in the DFT code, with no zero-point terms. A learned potential proposed the structures, r²SCAN+rVV10 converged them, and any other method is a single point on those. This sort of step missed our check against measurements. Against a barrier that we estimated from the measured lifetime of SiH₃ on Si(001) and an assumed prefactor, with zero-point terms added and the lowest of our mechanisms, r²SCAN+rVV10 was 0.34 eV too low (36% of its size). On the same structures the error was 0.34 eV (37%) in HSE06-D3(BJ), 0.53 eV (56%) in rev-vdW-DF2, 0.40 eV (43%) in RPBE. RPBE has no dispersion term, so can put a state that dispersion binds, as it does a large adsorbed molecule, far too high. The methods' agreement is therefore also counted without it."], "members": [{"member": "Si", "note": "Its own record lists a doubt.", "r²SCAN+rVV10": 0.56, "HSE06-D3(BJ)": 0.55, "rev-vdW-DF2": 0.49, "RPBE": 0.72}, {"member": "Si₀.₅Ge₀.₅", "note": "Its own record lists a doubt.", "r²SCAN+rVV10": 0.6, "HSE06-D3(BJ)": 0.6, "rev-vdW-DF2": 0.55, "RPBE": 0.75}], "agreement": {"margin": 0.03, "all methods but RPBE": {"on_each_member's_sign": {"agree": 2, "disagree": 0}, "on_each_pair's_order": {"agree": 1, "disagree": 0}}, "all methods": {"on_each_member's_sign": {"agree": 2, "disagree": 0}, "on_each_pair's_order": {"agree": 0, "disagree": 0, "too_close_to_tell": 1}}, "HSE06-D3(BJ) against r²SCAN+rVV10": {"on_each_member's_sign": {"agree": 2, "disagree": 0}, "on_each_pair's_order": {"agree": 1, "disagree": 0}, "mean_difference": -0.005, "mean_absolute_difference_as_percent_of_the_mean_size": 0.9, "mean_absolute_difference_in_changes_between_members_as_percent_of_their_mean_size": 25.0}, "rev-vdW-DF2 against r²SCAN+rVV10": {"on_each_member's_sign": {"agree": 2, "disagree": 0}, "on_each_pair's_order": {"agree": 1, "disagree": 0}, "mean_difference": -0.06, "mean_absolute_difference_as_percent_of_the_mean_size": 10.3, "mean_absolute_difference_in_changes_between_members_as_percent_of_their_mean_size": 50.0}, "RPBE against r²SCAN+rVV10": {"on_each_member's_sign": {"agree": 2, "disagree": 0}, "on_each_pair's_order": {"agree": 0, "disagree": 0, "too_close_to_tell": 1}, "mean_difference": 0.155, "mean_absolute_difference_as_percent_of_the_mean_size": 26.7, "mean_absolute_difference_in_changes_between_members_as_percent_of_their_mean_size": 25.0}}}, {"quantity": "the largest rise on the whole way from the reactants to the products, any desorption included, in eV", "methods_and_checks": ["Plane-wave PAW DFT on slabs in the DFT code, with no zero-point terms. A learned potential proposed the structures, r²SCAN+rVV10 converged them, and any other method is a single point on those. This sort of step missed our check against measurements. Against a barrier that we estimated from the measured lifetime of SiH₃ on Si(001) and an assumed prefactor, with zero-point terms added and the lowest of our mechanisms, r²SCAN+rVV10 was 0.34 eV too low (36% of its size). On the same structures the error was 0.34 eV (37%) in HSE06-D3(BJ), 0.53 eV (56%) in rev-vdW-DF2, 0.40 eV (43%) in RPBE. RPBE has no dispersion term, so can put a state that dispersion binds, as it does a large adsorbed molecule, far too high. The methods' agreement is therefore also counted without it."], "members": [{"member": "Si", "note": "Its own record lists a doubt.", "r²SCAN+rVV10": 0.56, "HSE06-D3(BJ)": 0.55, "rev-vdW-DF2": 0.49, "RPBE": 0.72}, {"member": "Si₀.₅Ge₀.₅", "note": "Its own record lists a doubt.", "r²SCAN+rVV10": 0.6, "HSE06-D3(BJ)": 0.6, "rev-vdW-DF2": 0.55, "RPBE": 0.75}], "agreement": {"margin": 0.03, "all methods but RPBE": {"on_each_member's_sign": {"agree": 2, "disagree": 0}, "on_each_pair's_order": {"agree": 1, "disagree": 0}}, "all methods": {"on_each_member's_sign": {"agree": 2, "disagree": 0}, "on_each_pair's_order": {"agree": 0, "disagree": 0, "too_close_to_tell": 1}}, "HSE06-D3(BJ) against r²SCAN+rVV10": {"on_each_member's_sign": {"agree": 2, "disagree": 0}, "on_each_pair's_order": {"agree": 1, "disagree": 0}, "mean_difference": -0.005, "mean_absolute_difference_as_percent_of_the_mean_size": 0.9, "mean_absolute_difference_in_changes_between_members_as_percent_of_their_mean_size": 25.0}, "rev-vdW-DF2 against r²SCAN+rVV10": {"on_each_member's_sign": {"agree": 2, "disagree": 0}, "on_each_pair's_order": {"agree": 1, "disagree": 0}, "mean_difference": -0.06, "mean_absolute_difference_as_percent_of_the_mean_size": 10.3, "mean_absolute_difference_in_changes_between_members_as_percent_of_their_mean_size": 50.0}, "RPBE against r²SCAN+rVV10": {"on_each_member's_sign": {"agree": 2, "disagree": 0}, "on_each_pair's_order": {"agree": 0, "disagree": 0, "too_close_to_tell": 1}, "mean_difference": 0.155, "mean_absolute_difference_as_percent_of_the_mean_size": 26.7, "mean_absolute_difference_in_changes_between_members_as_percent_of_their_mean_size": 25.0}}}, {"quantity": "the reaction energy, in eV", "methods_and_checks": ["Plane-wave PAW DFT on slabs in the DFT code, with no zero-point terms. A learned potential proposed the structures, r²SCAN+rVV10 converged them, and any other method is a single point on those. This sort of step missed our check against measurements. Against a barrier that we estimated from the measured lifetime of SiH₃ on Si(001) and an assumed prefactor, with zero-point terms added and the lowest of our mechanisms, r²SCAN+rVV10 was 0.34 eV too low (36% of its size). On the same structures the error was 0.34 eV (37%) in HSE06-D3(BJ), 0.53 eV (56%) in rev-vdW-DF2, 0.40 eV (43%) in RPBE. RPBE has no dispersion term, so can put a state that dispersion binds, as it does a large adsorbed molecule, far too high. The methods' agreement is therefore also counted without it."], "members": [{"member": "Si", "note": "Its own record lists a doubt.", "r²SCAN+rVV10": -0.8, "HSE06-D3(BJ)": -0.75, "rev-vdW-DF2": -0.69, "RPBE": -0.65}, {"member": "Si₀.₅Ge₀.₅", "note": "Its own record lists a doubt.", "r²SCAN+rVV10": -0.59, "HSE06-D3(BJ)": -0.45, "rev-vdW-DF2": -0.29, "RPBE": -0.29}], "agreement": {"margin": 0.03, "all methods but RPBE": {"on_each_member's_sign": {"agree": 2, "disagree": 0}, "on_each_pair's_order": {"agree": 1, "disagree": 0}}, "all methods": {"on_each_member's_sign": {"agree": 2, "disagree": 0}, "on_each_pair's_order": {"agree": 1, "disagree": 0}}, "HSE06-D3(BJ) against r²SCAN+rVV10": {"on_each_member's_sign": {"agree": 2, "disagree": 0}, "on_each_pair's_order": {"agree": 1, "disagree": 0}, "mean_difference": 0.095, "mean_absolute_difference_as_percent_of_the_mean_size": 13.7, "mean_absolute_difference_in_changes_between_members_as_percent_of_their_mean_size": 42.9}, "rev-vdW-DF2 against r²SCAN+rVV10": {"on_each_member's_sign": {"agree": 2, "disagree": 0}, "on_each_pair's_order": {"agree": 1, "disagree": 0}, "mean_difference": 0.205, "mean_absolute_difference_as_percent_of_the_mean_size": 29.5, "mean_absolute_difference_in_changes_between_members_as_percent_of_their_mean_size": 90.5}, "RPBE against r²SCAN+rVV10": {"on_each_member's_sign": {"agree": 2, "disagree": 0}, "on_each_pair's_order": {"agree": 1, "disagree": 0}, "mean_difference": 0.225, "mean_absolute_difference_as_percent_of_the_mean_size": 32.4, "mean_absolute_difference_in_changes_between_members_as_percent_of_their_mean_size": 71.4}}}]}